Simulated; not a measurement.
{"formula": "NaTiS2", "space_group": "R-3m", "property": "surface energy and work function", "of": {"face": "(1 0 -1 1)", "termination": "half a plane of Na, with S at 0.73 Å beneath it as cut"}, "method": {"name": "r²SCAN on a slab", "program": "dft", "known_error": "In our r²SCAN tests on four faces of Fe and Ni, work functions were 0.25 to 1.0 eV too low, and Fe's mean surface energy matched measurement; other magnets' are untested."}, "notes": ["The slab was started in the crystal's magnetic order, and no other was tried at the face.", "The surface stress is rough: in our test on one face of a metal, it went from 0.8 to 1.9 N/m with the mesh and the thickness.", "The moments are sizes, for each element's outermost atoms, however deep those lie. Each is within a sphere whose radius is about 0.4 of its atom's shortest bond, so a change in that bond at the face changes the value by that alone.", "The cut leaves half of one plane on each side, and a face that ends in a whole plane can have very different values.", "The cut breaks 12.5 Na–S (2.81 Å) and 8.4 Ti–S (2.50 Å) bonds per nm², for the two new faces together.", "The slab is bare and stoichiometric. A learned potential (PET-OMat) chose its cut and starting positions, from which r²SCAN relaxed it. A reconstruction may have been missed, and no other thickness was tried.", "The remaining notes are on the crystal's structure and ground state.", "Without a U, r²SCAN can turn an insulating sulfide or selenide with moments into a metal, as r²SCAN did GaV₄S₈ in our tests, though most such metals had no gap in HSE06 either.", "r²SCAN can give a metal moments that are too large, or that the real one lacks, and can choose the wrong order."], "caution": "Some of these results are doubtful; see the notes after them.", "structure": {"cell": {"a": 3.587, "c": 19.765}, "sites": [["Na", "3a", 0, 0, 0], ["Ti", "3b", 0, 0, 0.5], ["S", "6c", 0, 0, 0.2374]], "relaxed_in": "r²SCAN", "starting_structure": "a calculated one from the Materials Project", "slab": {"atoms": 64, "thickness_A": 12.3, "surface_cell": {"a": 7.17, "b": 13.34, "gamma": 90.0}}}, "values": {"surface_energy_J_per_m2": 0.56, "work_function_eV": 3.16, "tensile_surface_stress_averaged_over_directions_N_per_m": 0.8, "outer_atoms_move_out_from_slab_middle_A": {"Na": 0.02}, "moment_within_spheres_of_topmost_atoms_μB": {"Ti": 0.61}, "their_moment_within_spheres_in_the_crystal_μB": {"Ti": 0.77}}, "ground_state": {"method": "r²SCAN", "program": "dft", "energy_above_hull_meV_per_atom": 0, "magnetic_order": "antiferromagnetic", "kind_of_order_is_decided_in_this_method": false}, "notes_on_the_results": {"notes": ["Those differ slightly, which adds to the error of any difference between the runs, and can by itself fail a check.", "The remaining notes are on the crystal's structure and ground state.", "The magnetic order is undecided, since the lowest states are too close to rank with confidence.", "The Ti ions lie on a symmetry axis and, by a rough count from the net moment, may have their d level partly filled, and no run started from a Jahn–Teller distortion that alternates from ion to ion. So r²SCAN could have missed a gap that needs such a distortion, or an order of the orbitals or charges."]}, "run_times": {"this_property": ["The learned potential PET-OMat, first guess at the structure, which DFT may not use (8 atoms): 7 s on 4 vCPUs (AMD EPYC).", "The learned potential PET-OMat, screening and relaxations of candidate slabs, 3 runs (at most 96 atoms): from 24 s (1 face) to 4.8 min (13 faces) on 16 vCPUs (AMD EPYC), summing to 6.3 min.", "r²SCAN relaxation in a fixed cell, 2 runs (spin-polarised, cell with vacuum): 52 s (32 atoms, 33 k-points, 8 steps) and 6.2 min (64 atoms, 18 k-points, 10 steps) on 16 vCPUs (AMD EPYC).", "r²SCAN single point, 5 runs (spin-polarised): from 43 s (32 atoms, 64 k-points, cell with vacuum) to 5.0 min (64 atoms, 40 k-points, cell with vacuum) on 16 vCPUs (AMD EPYC), summing to 9.1 min.", "r²SCAN relaxation in a fixed cell (16 atoms, 66 k-points, spin-polarised, cell with vacuum, 6 steps): 6.2 min on 16 vCPUs (AMD EPYC).", "r²SCAN single point (16 atoms, 144 k-points, spin-polarised, cell with vacuum): 3.9 min on 16 vCPUs (AMD EPYC).", "Together these used 8.7 vCPU-hours.", "These runs were for 3 cuts of its faces together."]}}